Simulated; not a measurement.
{"formula": "Cs2LiVO4", "space_group": "Cmc2_1", "property": "Raman spectrum", "method": {"name": "harmonic modes at Γ, from force constants, Born charges and Raman tensors by perturbation theory in r²SCAN, with Placzek's formula for a powder's areas at 532 nm and 300 K, off resonance", "program": "The DFT code, with our own scripts for the modes, their symmetries and their areas", "known_error": "In our tests on 40 insulators, half of 110 measured Raman lines were met within 1.4%, and nine in ten within 7%; the line of largest area was the one that is measured strongest in 8 of 10 crystals (whose spectra we took from memory), and no efficiency was set against a measured one."}, "notes": ["Strongest means of largest area. Widths aren't calculated, and a narrow line may stand taller.", "Only a few kinds of bond are examined in naming a mode's motion, so it may also stretch others.", "The remaining notes are on the crystal's structure and ground state.", "In a chromate or an alkali metal's vanadate, the gap in r²SCAN can be too wide, as four were by 15 to 23% in our tests."], "values": {"lines_allowed_by_symmetry": 45, "strongest_line_cm-1": 847, "strongest_line_percent_of_area": 27, "strongest_line_efficiency_1e-9_per_cm_per_sr": 83, "total_efficiency_1e-9_per_cm_per_sr": 310, "lines": [{"frequency_cm-1": 44, "symmetry": "A2", "area_percent_of_strongest": null, "kinetic_energy_and_motion": "Cs 86%"}, {"frequency_cm-1": 45, "symmetry": "A1", "area_percent_of_strongest": null, "kinetic_energy_and_motion": "Cs 92%"}, {"frequency_cm-1": 57, "symmetry": "B2", "area_percent_of_strongest": 4, "kinetic_energy_and_motion": "Cs 99%"}, {"frequency_cm-1": 60, "symmetry": "A1", "area_percent_of_strongest": 15, "kinetic_energy_and_motion": "Cs 98%"}, {"frequency_cm-1": 68, "symmetry": "A2", "area_percent_of_strongest": 3, "kinetic_energy_and_motion": "Cs 80%"}, {"frequency_cm-1": 71, "symmetry": "A1", "area_percent_of_strongest": 39, "kinetic_energy_and_motion": "Cs 98%"}, {"frequency_cm-1": 74, "symmetry": "B2", "area_percent_of_strongest": "<1", "kinetic_energy_and_motion": "Cs 100%"}, {"frequency_cm-1": 75, "symmetry": "B1", "area_percent_of_strongest": 3, "kinetic_energy_and_motion": "Cs 83%, O 17%"}, {"frequency_cm-1": 77, "symmetry": "B2", "area_percent_of_strongest": "<1", "kinetic_energy_and_motion": "Cs 99%"}, {"frequency_cm-1": 85, "symmetry": "B2", "area_percent_of_strongest": 3, "kinetic_energy_and_motion": "O 43%, Cs 30%, V 26%; shifts VO₄ groups"}, {"frequency_cm-1": 94, "symmetry": "A2", "area_percent_of_strongest": "<1", "kinetic_energy_and_motion": "O 61%, V 19%, Cs 17%"}, {"frequency_cm-1": 96, "symmetry": "B1", "area_percent_of_strongest": 11, "kinetic_energy_and_motion": "O 45%, Cs 28%, V 22%; shifts VO₄ groups"}, {"frequency_cm-1": 97, "symmetry": "A1", "area_percent_of_strongest": 11, "kinetic_energy_and_motion": "O 37%, Cs 33%, V 27%; shifts VO₄ groups"}, {"frequency_cm-1": 111, "symmetry": "A1", "area_percent_of_strongest": 2, "kinetic_energy_and_motion": "O 57%, V 35%; shifts VO₄ groups"}, {"frequency_cm-1": 118, "symmetry": "B1", "area_percent_of_strongest": "<1", "kinetic_energy_and_motion": "O 83%, Cs 15%; turns VO₄ groups"}, {"frequency_cm-1": 132, "symmetry": "A2", "area_percent_of_strongest": "<1", "kinetic_energy_and_motion": "O 81%; turns VO₄ groups"}, {"frequency_cm-1": 134, "symmetry": "B1", "area_percent_of_strongest": 2, "kinetic_energy_and_motion": "O 91%; turns VO₄ groups"}, {"frequency_cm-1": 161, "symmetry": "B2", "area_percent_of_strongest": 3, "kinetic_energy_and_motion": "O 55%, V 43%; shifts VO₄ groups"}, {"frequency_cm-1": 164, "symmetry": "A2", "area_percent_of_strongest": 2, "kinetic_energy_and_motion": "O 80%, V 18%; turns VO₄ groups"}, {"frequency_cm-1": 165, "symmetry": "A1", "area_percent_of_strongest": 5, "kinetic_energy_and_motion": "O 85%; turns VO₄ groups"}, {"frequency_cm-1": 187, "symmetry": "B2", "area_percent_of_strongest": 3, "kinetic_energy_and_motion": "O 92%; turns VO₄ groups"}, {"frequency_cm-1": 312, "symmetry": "A2", "area_percent_of_strongest": 49, "kinetic_energy_and_motion": "O 94%; bends VO₄ groups"}, {"frequency_cm-1": 318, "symmetry": "B1", "area_percent_of_strongest": 10, "kinetic_energy_and_motion": "O 97%; bends VO₄ groups"}, {"frequency_cm-1": 323, "symmetry": "B2", "area_percent_of_strongest": 7, "kinetic_energy_and_motion": "Li 66%, O 28%"}, {"frequency_cm-1": 325, "symmetry": "A1", "area_percent_of_strongest": 8, "kinetic_energy_and_motion": "Li 63%, O 33%"}, {"frequency_cm-1": 341, "symmetry": "A2", "area_percent_of_strongest": 8, "kinetic_energy_and_motion": "O 79%; bends VO₄ groups"}, {"frequency_cm-1": 341, "symmetry": "A1", "area_percent_of_strongest": 35, "kinetic_energy_and_motion": "O 82%; bends VO₄ groups"}, {"frequency_cm-1": 357, "symmetry": "B2", "area_percent_of_strongest": 2, "kinetic_energy_and_motion": "O 76%; bends VO₄ groups"}, {"frequency_cm-1": 361, "symmetry": "A1", "area_percent_of_strongest": 2, "kinetic_energy_and_motion": "O 64%, V 20%, Li 15%; bends VO₄ groups"}, {"frequency_cm-1": 367, "symmetry": "B2", "area_percent_of_strongest": 6, "kinetic_energy_and_motion": "O 69%, Li 20%; bends VO₄ groups"}, {"frequency_cm-1": 377, "symmetry": "B1", "area_percent_of_strongest": 9, "kinetic_energy_and_motion": "O 79%, V 20%; bends VO₄ groups"}, {"frequency_cm-1": 405, "symmetry": "A1", "area_percent_of_strongest": 3, "kinetic_energy_and_motion": "O 71%, Li 18%; bends VO₄ groups"}, {"frequency_cm-1": 405, "symmetry": "B2", "area_percent_of_strongest": 5, "kinetic_energy_and_motion": "O 82%; bends VO₄ groups"}, {"frequency_cm-1": 466, "symmetry": "B1", "area_percent_of_strongest": "<1", "kinetic_energy_and_motion": "Li 90%"}, {"frequency_cm-1": 479, "symmetry": "A2", "area_percent_of_strongest": 2, "kinetic_energy_and_motion": "Li 79%"}, {"frequency_cm-1": 499, "symmetry": "B2", "area_percent_of_strongest": "<1", "kinetic_energy_and_motion": "Li 91%"}, {"frequency_cm-1": 502, "symmetry": "A1", "area_percent_of_strongest": "<1", "kinetic_energy_and_motion": "Li 76%, O 18%"}, {"frequency_cm-1": 802, "symmetry": "A1", "area_percent_of_strongest": 9, "kinetic_energy_and_motion": "O 64%, V 35%; stretches V–O antisymmetrically"}, {"frequency_cm-1": 810, "symmetry": "B2", "area_percent_of_strongest": 2, "kinetic_energy_and_motion": "O 67%, V 32%; stretches V–O antisymmetrically"}, {"frequency_cm-1": 813, "symmetry": "B1", "area_percent_of_strongest": "<1", "kinetic_energy_and_motion": "O 65%, V 35%; stretches V–O antisymmetrically"}, {"frequency_cm-1": 814, "symmetry": "A1", "area_percent_of_strongest": 2, "kinetic_energy_and_motion": "O 64%, V 35%; stretches V–O antisymmetrically"}, {"frequency_cm-1": 821, "symmetry": "A2", "area_percent_of_strongest": 1, "kinetic_energy_and_motion": "O 65%, V 35%; stretches V–O antisymmetrically"}, {"frequency_cm-1": 844, "symmetry": "B2", "area_percent_of_strongest": 1, "kinetic_energy_and_motion": "O 85%; stretches V–O"}, {"frequency_cm-1": 847, "symmetry": "A1", "area_percent_of_strongest": 100, "kinetic_energy_and_motion": "O 100%; stretches V–O symmetrically"}, {"frequency_cm-1": 873, "symmetry": "B2", "area_percent_of_strongest": 1, "kinetic_energy_and_motion": "O 77%, V 21%; stretches V–O"}], "optical_modes_by_where_symmetry_allows_them": {"Raman": "9A2", "Raman and infrared": "14A1 + 8B1 + 14B2"}, "mean_electronic_permittivity": 2.95}, "structure": {"cell": {"a": 6.029, "b": 12.244, "c": 8.2}, "sites": [["Cs", "4a", 0, 0.0704, 0], ["Cs", "4a", 0, 0.3935, 0.1363], ["Li", "4a", 0, 0.2044, 0.4144], ["V", "4a", 0, 0.2999, 0.6961], ["O", "4a", 0, 0.1629, 0.6508], ["O", "4a", 0, 0.3612, 0.5084], ["O", "8b", 0.2344, 0.3356, 0.8021]], "relaxed_in": "r²SCAN", "starting_structure": "a measured one from the Crystallography Open Database"}, "ground_state": {"method": "r²SCAN", "program": "dft", "energy_above_hull_meV_per_atom": 0, "magnetic_order": "none"}, "notes_on_the_results": {"notes": ["Its lines under 50 cm⁻¹ aren't counted among the strongest, in the shares or in the efficiencies. They lie close to the laser's own line, and their areas go nearly as the inverse square of an unsure frequency. As calculated, and in percent of the strongest line above 50 cm⁻¹, those areas are 8 at 44 and 13 at 45 cm⁻¹.", "In the vibration at 847 cm⁻¹, with the largest move of an atom taken as 0.1 Å, the first-order changes of length include +0.07 to +0.10 Å for V–O (1.71 to 1.72 Å long), −0.09 to +0.01 Å for Li–O (1.91 to 2.07 Å long, and changing most at 1.91) and −0.08 to 0.00 Å for Cs–O (3.08 to 3.67 Å long, and changing most at 3.67).", "For the three strongest lines above 50 cm⁻¹, the sites with at least 15% of the kinetic energy are: O3 (63%), O2 (19%) and O1 (18%) in the A1 line at 847 cm⁻¹; O3 (42%), O2 (28%) and O1 (25%) in the A2 line at 312 cm⁻¹; Cs1 (51%) and Cs2 (47%) in the A1 line at 71 cm⁻¹. An element's sites are numbered in the structure's order.", "Polar modes are given at their transverse frequencies, with only the Raman area that is scattered within about 15 cm⁻¹ of those. Their longitudinal and oblique waves scatter at other frequencies, up to 887 cm⁻¹, and are left out of the lines, the total and the shares.", "A separate calculation of its harmonic spectrum, by frozen waves, found no imaginary mode at its own wavevectors."]}, "run_times": {"this_property": ["r²SCAN DFPT Γ-point phonons, permittivity and Born charges with their ground state (16 atoms, 45 k-points, further k-points of its own for the field's response): 41 s on 16 vCPUs (AMD EPYC).", "r²SCAN DFPT Raman tensors and χ⁽²⁾ with their ground state (16 atoms, 18 k-points, 48-point k-mesh for the density and further k-points of its own for the field's response): 67 s on 16 vCPUs (Intel Xeon).", "Together these used 29 vCPU-minutes."]}}